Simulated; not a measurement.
{"formula": "YRuSb", "space_group": "Pnma", "property": "orbital make-up of the electronic states", "method": {"name": "r²SCAN, with Löwdin's projections of the states", "program": "our DFT code", "known_error": "In our tests on 61 crystals, our DFT code and VASP agreed within 0.05 eV on a centre and 1 point on a share nine times in ten, but another choice of orbitals often changes a share by 10 to 60% of itself, and typically moves a centre by 0.1 eV, or by 0.3 for an early metal's d and 0.7 for a metal's p."}, "notes": ["Our DFT code projects the states on free atoms' orbitals, made orthogonal by Löwdin's method, and our own script averages over energy, so counts and shares are approximate.", "A shell's centre is the mean energy of the middle 80% of its filled states, over all its element's atoms, and its marks are the means around their 10% and 90% points. Its count includes its share of the bonds, so a formally empty shell has one too.", "Energies are from the Fermi level, and states are counted down to −12 eV, or −17 for Y 4d, Sb 5s and Sb 5p. A shell may have gaps between its marks, so its centre is a mean and needn't be a level. Weight in a distant band can pull a mark far out, and the centre too.", "Densities of states are of both spins, and are converged to about 5%, except beside narrow peaks and in dips. Those at the Fermi level are averaged over about 0.1 eV, so beside a steep edge they take in its tail.", "The rest of the states lies in shells that aren't named, such as most elements' outer s, or in no orbital, as between the atoms. Most metals' empty p shells aren't projected on, so their neighbours' counts and shares take in part of that weight.", "The d shell of Y is wide enough to take in part of the neighbours' states, so its weight in the filled states and at the Fermi level can be too high.", "These states are calculated without spin–orbit coupling, which would split Sb 5p."], "structure": {"cell": {"a": 7.212, "b": 4.569, "c": 7.689}, "sites": [["Y", "4c", 0.0083, 0.25, 0.2021], ["Ru", "4c", 0.3487, 0.25, 0.9403], ["Sb", "4c", 0.214, 0.25, 0.6089]], "relaxed_in": "r²SCAN", "starting_structure": "a calculated one from the Alexandria database"}, "values": {"filled_shells": {"Y 4d": {"electrons_per_atom": 2.2, "centre_eV": -2.43, "lower_mark_eV": null, "upper_mark_eV": -0.5}, "Ru 4d": {"electrons_per_atom": 7.6, "centre_eV": -2.11, "lower_mark_eV": -4.3, "upper_mark_eV": -0.8}, "Sb 5s": {"electrons_per_atom": 1.4, "centre_eV": -10.32, "lower_mark_eV": -10.8, "upper_mark_eV": -8.0}, "Sb 5p": {"electrons_per_atom": 3.4, "centre_eV": -3.85, "lower_mark_eV": -5.2, "upper_mark_eV": -1.4}}, "states_at_the_fermi_level_per_eV_per_atom": 0.37, "mean_states_per_eV_per_atom_in_ranges_from_the_fermi_level": {"−1.5 to 0 eV": 0.9, "−0.3 to 0 eV": 0.32, "0 to 0.3 eV": 0.37, "0 to 1.5 eV": 0.51}, "shares_at_the_fermi_level_percent": {"Ru 4d": 48, "Y 4d": 30, "Sb 5p": 14, "Sb 5s": 2, "the rest": 6}, "states_at_the_fermi_level_per_eV_per_atom_of_its_element": {"Y 4d": 0.34, "Ru 4d": 0.53, "Sb 5s": 0.017, "Sb 5p": 0.16}}, "ground_state": {"method": "r²SCAN", "program": "our DFT code", "energy_above_hull_meV_per_atom": 117, "magnetic_order": "none"}, "notes_on_the_results": {"notes": ["Part of Y 4d lies far down, among the s bands, which pull its lower mark down to −7.2 eV, so that isn't given as a value.", "Within 1.5 eV of the Fermi level the density of states, per eV and atom and averaged over about 0.1 eV, is highest (1.38) at the lower end of that range. Within 1.5 eV of the Fermi level it is lowest (0.30) at −0.20 eV."]}, "run_times": {"this_property": ["Our DFT code, r²SCAN single point with density of states (12 atoms, 200 k-points, 1,215-point k-mesh for the density of states): 33 s on 16 vCPUs (AMD EPYC)."]}}